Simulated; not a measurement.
{"formula": "CsRbS", "space_group": "P4/nmm", "property": "band gap under pressure", "method": {"name": "r²SCAN+rVV10, from cells of slightly less and more volume with the shape and atoms relaxed, at 0 K", "program": "dft", "known_error": "In our tests of r²SCAN on nine mostly stiff crystals without moments, the gap's dE/d ln V was on average 1.0 eV from the measured one and its dE/dP 7 meV per GPa, though a soft crystal's error per GPa can be many times that."}, "notes": ["The remaining notes are on the crystal's structure and ground state.", "The gap in r²SCAN+rVV10 is typically 20 to 30% too narrow, by our tests."], "caution": "The crystal's structure or ground state is in some doubt; see the notes after the results.", "values": {"gap_slope_with_pressure_meV_per_GPa": 116, "gap_slope_with_log_volume_eV": -2.05, "least_direct_gap_slope_with_log_volume_eV": -2.11, "hydrostatic_bulk_modulus_GPa": 17.7}, "structure": {"origin_choice": 2, "cell": {"a": 5.582, "c": 7.879}, "sites": [["Cs", "2a", 0.75, 0.25, 0], ["Rb", "2b", 0.75, 0.25, 0.5], ["S", "2c", 0.25, 0.25, 0.2642]], "relaxed_in": "r²SCAN+rVV10", "starting_structure": "a calculated one from the Open Quantum Materials Database"}, "ground_state": {"method": "r²SCAN+rVV10", "program": "dft", "energy_above_hull_meV_per_atom": 31, "band_gap_eV": 2.26, "magnetic_order": "none"}, "notes_on_the_results": {"notes": ["With 2% less and more volume (steps of 0.02 in ln V), and the shape and atoms relaxed, the pressure changes by +0.37 and −0.34 GPa, which is a bulk modulus of 17.7 GPa. Each 1% of volume changes a by 0.33% and c by 0.35%.", "The r²SCAN+rVV10 gap changes by +41 meV when squeezed and by −41 meV when stretched, so dE/d ln V is −2.05 eV and dE/dP is 115.9 meV per GPa.", "The least direct gap changes by +42 meV when squeezed and by −42 meV when stretched, so its dE/d ln V is −2.11 eV and its dE/dP is 119.7 meV per GPa.", "The remaining notes are on the crystal's structure and ground state.", "The crystal lies 31 meV per atom above another structure of this formula, one built by analogy with a form of CsTlS, in space group Pnma."]}, "run_times": {"this_property": ["r²SCAN+rVV10 relaxation in a fixed cell, 5 runs (6 atoms, 150 k-points): from 12 s (1 step) to 25 s (3 steps) on 4 vCPUs (Intel Xeon), summing to 81 s.", "r²SCAN+rVV10 single point with band energies, 3 runs (6 atoms, 36 k-points, bands at 27 k-points): 12 to 13 s each on 4 vCPUs (Intel Xeon), summing to 37 s.", "Together these used 7.9 vCPU-minutes."]}}